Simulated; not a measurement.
{"formula": "Ba4NiRe2O12", "space_group": "R-3m", "property": "electric field gradients and quadrupole couplings", "method": {"name": "r²SCAN+U (U = 2.4 eV on Ni)", "program": "our DFT code", "known_error": "In our tests on 74 crystals, none a known magnet or with a U, 83 quadrupole couplings lay typically 10% from the measured ones, but small ones can be far off, and in four salts with nearly degenerate d orbitals Fe's Mössbauer splittings were mostly 1.6 to 3 times too large."}, "notes": ["The gradients are for atoms at rest. Vzz is the tensor's principal value of largest size. A coupling is the size of eQVzz/h, for the isotope's tabulated quadrupole moment Q (Stone, IAEA, INDC(NDS)-0833, 2021). A site's number counts its element's sites in the structure's order. The gradients are calculated with harder PAW data than usual, which can change the gradients at elements other than Re by about a tenth.", "Spin–orbit coupling is left out, which can move the gradients at and beside Re. In our tests it moved some heavy elements' by next to nothing, and Bi's in Bi₂Se₃ by over half.", "The gradient at Ni is less sure than the known error says. In our repeats of gradients over 0.3 × 10²¹ V/m² that passed our other checks, our DFT code's and VASP's sizes differed by over a quarter at 17 of 48 sites of Ni and 12 of 44 of Ir, against 4% of all others.", "The gradients are those of the magnetic state, whose order, uneven filling of the orbitals or slight distortion can give a site a gradient or an asymmetry that the structure's symmetry forbids. Where it makes a site's atoms differ, the largest is given. An NQR line leaves out the hyperfine field of that order, which would split it.", "The remaining notes are on the crystal's structure and ground state.", "In our tests on oxides of divalent Mn or Ni, the gap in r²SCAN with a U was mostly too narrow, by up to 1.8 eV.", "r²SCAN+U can choose the wrong magnetic order, or give one to a crystal that really has none."], "caution": "Some of these results are doubtful; see the notes after them.", "values": {"sites": {"Ba1": {"Vzz_1e21_V_per_m2": 0.89, "asymmetry": 0.0, "isotope": "137Ba", "quadrupole_coupling_size_MHz": 5.08, "highest_NQR_line_MHz": 2.54}, "Ba2": {"Vzz_1e21_V_per_m2": -0.95, "asymmetry": 0.0, "isotope": "137Ba", "quadrupole_coupling_size_MHz": 5.41, "highest_NQR_line_MHz": 2.7}, "Ni": {"Vzz_1e21_V_per_m2": -0.086, "asymmetry": 0.0, "isotope": "61Ni", "quadrupole_coupling_size_MHz": 0.336, "highest_NQR_line_MHz": 0.168}, "Re": {"Vzz_1e21_V_per_m2": 3.94, "asymmetry": 0.0, "Vzz_axis": "along c", "isotope": "187Re", "quadrupole_coupling_size_MHz": 185, "highest_NQR_line_MHz": 55.5}, "O1": {"Vzz_1e21_V_per_m2": -1.31, "asymmetry": 0.98, "isotope": "17O", "quadrupole_coupling_size_MHz": 0.812, "highest_NQR_line_MHz": 0.215}, "O2": {"Vzz_1e21_V_per_m2": 4.88, "asymmetry": 0.12, "isotope": "17O", "quadrupole_coupling_size_MHz": 3.02, "highest_NQR_line_MHz": 0.903}}}, "structure": {"cell": {"a": 5.701, "c": 27.75}, "sites": [["Ba", "6c", 0, 0, 0.1305], ["Ba", "6c", 0, 0, 0.292], ["Ni", "3a", 0, 0, 0], ["Re", "6c", 0, 0, 0.4189], ["O", "18h", 0.1562, 0.8438, 0.454], ["O", "18h", 0.1577, 0.8423, 0.6231]], "relaxed_in": "r²SCAN+U (U = 2.4 eV on Ni)", "starting_structure": "a calculated one from the Open Quantum Materials Database"}, "ground_state": {"method": "r²SCAN+U", "program": "our DFT code", "energy_above_hull_meV_per_atom": 0, "magnetic_order": "ferromagnetic", "kind_of_order_is_decided_in_this_method": false}, "notes_on_the_results": {"notes": ["By Löwdin's projections, Re's d orbitals hold 4.52 electrons, and dxy + dx²−y² − (dxz + dyz)/2 − dz² is +0.01, with z along the axis of Vzz. These counts move charge from anions to cations, so they compare only between sites with like neighbours, and to about 0.03 electron. A positive imbalance makes Vzz more positive, but uneven p orbitals, which aren't counted, often outweigh it.", "Where the asymmetry is near 1, Vzz's sign and axis say little.", "The remaining notes are on the crystal's structure and ground state.", "The magnetic order is undecided, since the lowest states are too close to rank with confidence."]}, "run_times": {"this_property": ["Our DFT code, r²SCAN+U single point with electric field gradients (19 atoms, 196 k-points, spin-polarised, 800 eV cutoff): 57 s on 16 vCPUs (Intel Xeon).", "Our DFT code, r²SCAN+U single point (19 atoms, 196 k-points, spin-polarised): 29 s on 16 vCPUs (Intel Xeon).", "Together these used 23 vCPU-minutes."]}}